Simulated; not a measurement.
{"formula": "Ca6N3HBr2", "space_group": "P-3m1", "property": "refractive index and optical absorption", "method": {"name": "r²SCAN by independent particles, moved to HSE06's gap, without excitons, local fields, phonons or spin–orbit coupling", "program": "dft", "known_error": "In our tests on 54 crystals with direct gaps over 1.2 eV, it missed the refractive index measured below the gap by 3% on average, while Abbe numbers were about a quarter too high, and absorption near the edge was often only half the measured."}, "notes": ["The onsets share the error of HSE06's gap. In our tests on 150 semiconductors to which it gave 1 to 4 eV, HSE06 missed the measured gap by 0.3 eV on average, and was up to about 1 eV too narrow in ionic ones.", "The remaining notes are on the crystal's structure and ground state.", "The gap in r²SCAN is typically 20 to 30% too narrow, by our tests."], "values": {"refractive_index_at_long_wavelengths": 2.12, "electronic_permittivity": 4.5, "refractive_index_at_589_nm": 2.22, "refractive_index_at_589_nm_by_polarisation": {"across c": 2.2, "along c": 2.26}, "birefringence_at_long_wavelengths": 0.046, "birefringence_at_589_nm": 0.059, "abbe_number": 14, "onset_of_direct_absorption_at_1_per_μm_eV": 3.44, "onset_above_band_gap_eV": 0.13, "onset_of_direct_absorption_at_10_per_μm_eV": 3.71, "direct_absorption_at_589_nm_per_μm": 0, "efficiency_of_an_ideal_solar_cell_0.5_μm_thick_by_direct_absorption_percent": 1.7}, "structure": {"cell": {"a": 3.659, "c": 19.532}, "sites": [["Ca", "2c", 0, 0, 0.2908], ["Ca", "2d", "1/3", "2/3", 0.0625], ["Ca", "2d", "1/3", "2/3", 0.5843], ["N", "1a", 0, 0, 0], ["N", "2d", "1/3", "2/3", 0.3531], ["H", "1b", 0, 0, 0.5], ["Br", "2d", "1/3", "2/3", 0.8234]], "relaxed_in": "r²SCAN", "starting_structure": "a calculated one, made by putting other elements into a structure from the Materials Project or the Crystallography Open Database and relaxing it with the learned potential PET-OMat"}, "ground_state": {"method": "r²SCAN", "program": "dft", "energy_above_hull_meV_per_atom": 6, "magnetic_order": "none"}, "notes_on_the_results": {"notes": ["Every transition is moved up by 0.64 eV, which makes the least direct gap 3.31 eV, as in HSE06. That is also its band gap.", "The transition across r²SCAN's least direct gap, at L, is weak: its Kane energy 2|p|²/m is 0.06 eV, as a mean over polarisations (0.09 across c and 0.00 along c). That is summed over the 3 transitions within about 0.03 eV of the lowest. The first transition at that point whose mean Kane energy is 1 eV or more lies 1.01 eV higher.", "Up to 10 eV, the mean ε₂, smoothed by 0.1 eV, has peaks of 5.0 at 5.1 eV, 4.3 at 6.1 eV and 6.6 at 9.1 eV."]}, "run_times": {"this_property": ["HSE06 single point with band energies (12 atoms, 98 k-points, bands at 4 k-points): 21 s on 16 vCPUs (AMD EPYC).", "r²SCAN single point with independent-particle optics (12 atoms, 144 k-points, 120 bands, k·p interpolation between the k-points): 43 s on 4 vCPUs (Intel Xeon).", "r²SCAN single point with independent-particle optics (12 atoms, 144 k-points, 1 k-point for the optics, 52 empty bands): 16 s on 4 vCPUs (Intel Xeon).", "Together these used 9.5 vCPU-minutes."]}}